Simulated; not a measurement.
{"formula": "LaRh6Si3Sb", "space_group": "P-6m2", "property": "relaxed structure and formation energy", "method": {"name": "r²SCAN", "program": "dft", "known_error": "On alloys and other crystals with few anions or none in our tests, it missed measured formation enthalpies by 0.05 eV per atom and volumes by 1.5% on average. Its competing phases and elements may have used any of our builds. Put on one zero, their energies agreed within 0.13 meV per atom in nine of ten, but about one magnetic run in fifty ended in another state."}, "notes": ["A learned potential took the relaxation's first steps, and DFT finished it. No distortion of lower symmetry was looked for, except any that an order of spins or orbitals brings, so the crystal may be unstable against one.", "The values with spin–orbit coupling rest on a further run, with no atom moved. All the others leave it out.", "The hull is built from a list of measured and predicted phases of these elements, in the same method. Most of those were relaxed by a learned potential and then loosely by DFT, which in a few left the potential's cell as it was.", "In our tests the cohesive energies of 22 transition metals missed by 0.4 eV per atom on average, and a compound carries its elements' errors in proportion.", "The states at the Fermi level are averaged over about 0.1 eV.", "A label such as Rh1 counts that element's sites, in the structure's order.", "Our list of phases has no other structure of this formula, so none was compared."], "values": {"formation_energy_eV_per_atom": -0.859, "energy_above_hull_meV_per_atom": 76, "cohesive_energy_eV_per_atom": 5.69, "band_gap_eV": 0.0, "states_at_fermi_level_per_eV_per_atom": 0.43, "unenhanced_sommerfeld_coefficient_mJ_per_K2_per_mol_of_atoms": 1.0, "density_g_per_cm3": 9.2, "volume_Å3_per_atom": 15.78, "magnetic_order": "none", "formation_energy_with_spin_orbit_eV_per_atom": -0.855, "band_gap_with_spin_orbit_eV": 0.0, "states_at_fermi_level_with_spin_orbit_per_eV_per_atom": 0.42, "dimensions_of_bonding": 3, "is_polar": false, "nearest_neighbours_Å": {"Rh–Si": 2.46, "Rh–Sb": 2.57, "La–Rh": 3.07}, "neighbours": {"La": "6 Rh at 3.07 Å, 6 Si at 3.19 Å and 2 La at 3.86 Å [6 more Rh at 3.64 Å]", "Rh1": "4 Si at 2.51 Å, 1 Sb at 2.57 Å and 6 Rh (2 at 2.76 and 4 at 2.99 Å)", "Rh2": "2 Si at 2.46 Å, 2 Sb at 2.62 Å, 6 Rh (4 at 2.99 and 2 at 3.07 Å) and 2 La at 3.07 Å", "Si": "6 Rh (2 at 2.46 and 4 at 2.51 Å), 2 Si at 2.82 Å and 2 La at 3.19 Å", "Sb": "9 Rh (3 at 2.57 and 6 at 2.62 Å) [tricapped trigonal prism]"}, "shortest_distances_of_other_pairs_Å": {"Sb–Sb": 3.86}, "lowest_mixture_of_other_formulas": [{"formula": "La2Rh12Si7", "space_group": "P-3", "share_of_atoms": 0.636, "formation_energy_eV_per_atom": -0.989, "structure_is_from": "Alexandria"}, {"formula": "LaRh6Si4", "space_group": "P-6m2", "share_of_atoms": 0.167, "formation_energy_eV_per_atom": -1.026, "structure_is_by_analogy": true}, {"formula": "RhSb", "space_group": "Pnma", "share_of_atoms": 0.121, "formation_energy_eV_per_atom": -0.524, "structure_is_from": "the Materials Project"}, {"formula": "LaRh2Sb2", "space_group": "P4/nmm", "share_of_atoms": 0.076, "formation_energy_eV_per_atom": -0.944, "structure_is_by_analogy": true}], "energy_above_that_mixture_meV_per_atom": 76}, "structure": {"cell": {"a": 7.204, "c": 3.863}, "sites": [["La", "1a", 0, 0, 0], ["Rh", "3j", 0.5391, 0.4609, 0], ["Rh", "3k", 0.1913, 0.8087, 0.5], ["Si", "3k", 0.797, 0.203, 0.5], ["Sb", "1c", "1/3", "2/3", 0]], "relaxed_in": "r²SCAN", "before_relaxation": {"source": "a calculated one from the Open Quantum Materials Database", "space_group": "P-6m2", "cell": {"a": 7.265, "c": 3.882}, "sites": [["La", "1a", 0, 0, 0], ["Rh", "3j", 0.5392, 0.4608, 0], ["Rh", "3k", 0.1906, 0.8094, 0.5], ["Si", "3k", 0.7978, 0.2022, 0.5], ["Sb", "1c", "1/3", "2/3", 0]]}}, "notes_on_the_results": {"notes": ["The formation energy is relative to double hcp La, fcc Rh, diamond Si and rhombohedral Sb.", "No lower state came from starting with parallel spins."]}, "run_times": {"relaxation_and_ground_state": ["The learned potential PET-MAD, first guess at the structure, which DFT may not use (11 atoms): 11 s on 4 vCPUs (AMD EPYC).", "r²SCAN single point, 5 runs (11 atoms): from 12 s (225 k-points, light settings) to 23 s (637 k-points) on 4 vCPUs (AMD EPYC), summing to 92 s.", "r²SCAN relaxation (11 atoms, 270 k-points, 5 steps): 12 s on 16 vCPUs (AMD EPYC).", "r²SCAN single point with band energies (11 atoms, 360 k-points, bands at 128 k-points): 13 s on 16 vCPUs (AMD EPYC).", "r²SCAN single point with density of states (11 atoms, 128 k-points, 1,024-point k-mesh for the density of states): 20 s on 4 vCPUs (AMD EPYC).", "r²SCAN+SOC single point with density of states (11 atoms, 128 k-points, 1,024-point k-mesh for the density of states): 33 s on 16 vCPUs (AMD EPYC).", "Together these used 24 vCPU-minutes."]}}